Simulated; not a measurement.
{"formula": "Rh3IrGa4", "space_group": "P4/mmm", "property": "relaxed structure and formation energy", "method": {"name": "r²SCAN", "program": "dft", "known_error": "On alloys and other crystals with few anions or none in our tests, it missed measured formation enthalpies by 0.05 eV per atom and volumes by 1.5% on average. Its competing phases and elements may have used any of our builds. Put on one zero, their energies agreed within 0.13 meV per atom in nine of ten, but about one magnetic run in fifty ended in another state."}, "notes": ["A learned potential took the relaxation's first steps, and DFT finished it. No distortion of lower symmetry was looked for, except any that an order of spins or orbitals brings, so the crystal may be unstable against one.", "The values with spin–orbit coupling rest on a further run, with no atom moved. All the others leave it out.", "The hull is built from a list of measured and predicted phases of these elements, in the same method. Most of those were relaxed by a learned potential and then loosely by DFT, which in a few left the potential's cell as it was.", "In our tests the cohesive energies of 22 transition metals missed by 0.4 eV per atom on average, and a compound carries its elements' errors in proportion.", "The states at the Fermi level are averaged over about 0.1 eV.", "A label such as Rh1 counts that element's sites, in the structure's order.", "The formation energy is relative to fcc Rh, fcc Ir and α-Ga.", "Our list of phases has no other structure of this formula, so none was compared."], "values": {"formation_energy_eV_per_atom": -0.656, "energy_above_hull_meV_per_atom": 0, "cohesive_energy_eV_per_atom": 5.01, "band_gap_eV": 0.0, "states_at_fermi_level_per_eV_per_atom": 0.37, "unenhanced_sommerfeld_coefficient_mJ_per_K2_per_mol_of_atoms": 0.88, "density_g_per_cm3": 11.89, "volume_Å3_per_atom": 13.62, "magnetic_order": "none", "formation_energy_with_spin_orbit_eV_per_atom": -0.648, "band_gap_with_spin_orbit_eV": 0.0, "states_at_fermi_level_with_spin_orbit_per_eV_per_atom": 0.37, "dimensions_of_bonding": 3, "is_polar": false, "nearest_neighbours_Å": {"Rh–Ga": 2.6, "Ir–Ga": 2.61}, "neighbours": {"Rh1": "8 Ga at 2.60 Å and 6 Rh (2 at 3.00 and 4 at 3.01 Å)", "Rh2": "8 Ga at 2.61 Å, 2 Rh at 3.00 Å and 4 Ir at 3.01 Å", "Rh3": "8 Ga at 2.60 Å, 2 Ir at 3.00 Å and 4 Rh at 3.01 Å", "Ir": "8 Ga at 2.61 Å and 6 Rh (2 at 3.00 and 4 at 3.01 Å)", "Ga": "6 Rh (4 at 2.60 and 2 at 2.61 Å), 2 Ir at 2.61 Å and 6 Ga (1 at 2.98, 4 at 3.01 and 1 at 3.02 Å)"}, "lowest_mixture_of_other_formulas": [{"formula": "RhGa", "space_group": "Pm-3m", "share_of_atoms": 0.5, "formation_energy_eV_per_atom": -0.727, "structure_is_from": "the Materials Project"}, {"formula": "RhIrGa2", "space_group": "Fm-3m", "share_of_atoms": 0.5, "formation_energy_eV_per_atom": -0.586, "structure_is_from": "the Materials Project"}], "energy_above_that_mixture_meV_per_atom": 0}, "structure": {"cell": {"a": 4.261, "c": 5.999}, "sites": [["Rh", "1a", 0, 0, 0], ["Rh", "1b", 0, 0, 0.5], ["Rh", "1c", 0.5, 0.5, 0], ["Ir", "1d", 0.5, 0.5, 0.5], ["Ga", "4i", 0, 0.5, 0.2483]], "relaxed_in": "r²SCAN", "before_relaxation": {"source": "a calculated one from the Alexandria database", "space_group": "P4/mmm", "cell": {"a": 4.31, "c": 6.064}, "sites": [["Rh", "1a", 0, 0, 0], ["Rh", "1b", 0, 0, 0.5], ["Rh", "1c", 0.5, 0.5, 0], ["Ir", "1d", 0.5, 0.5, 0.5], ["Ga", "4i", 0, 0.5, 0.2488]]}}, "notes_on_the_results": {"notes": ["The relaxed crystal is itself among the listed phases, one from Alexandria.", "No lower state came from starting with parallel spins. The first, coarse run had moments, which died in the relaxation."]}, "run_times": {"relaxation_and_ground_state": ["The learned potential PET-MAD, first guess at the structure, which DFT may not use (8 atoms): 15 s on 4 vCPUs (AMD EPYC).", "r²SCAN single point, 5 runs (8 atoms): from 7 s (256 k-points, light settings) to 13 s (768 k-points) on 4 vCPUs (AMD EPYC), summing to 51 s.", "r²SCAN relaxation, 2 runs (8 atoms, 360 k-points, spin-polarised, 5 steps): 10 to 11 s each on 16 vCPUs (AMD EPYC).", "r²SCAN single point with band energies (8 atoms, 392 k-points, bands at 207 k-points): 18 s on 4 vCPUs (AMD EPYC).", "r²SCAN single point with density of states (8 atoms, 245 k-points, 1,960-point k-mesh for the density of states): 13 s on 4 vCPUs (AMD EPYC).", "r²SCAN+SOC single point with density of states (8 atoms, 245 k-points, 1,960-point k-mesh for the density of states): 24 s on 16 vCPUs (AMD EPYC).", "Together these used 18 vCPU-minutes."]}}